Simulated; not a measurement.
{"formula": "SrGa2Al4", "space_group": "Cmmm", "property": "plasma frequency and Fermi velocity", "method": {"name": "r²SCAN", "program": "The DFT code and BoltzTraP2 26.3.1", "known_error": "In our tests on 28 metals, its plasma frequencies missed the measured ones by 13% in the median and were mostly too high, most of all in the magnets Fe and FeSn, at 1.7 and 2.6 times the measured."}, "notes": ["BoltzTraP2 interpolated the bands from 4581 irreducible k-points. The sums over the Fermi surface are at 300 K, without spin–orbit coupling. The plasma frequency is Drude's, unscreened. All electrons are taken to have one mean free path λ, which isn't calculated. Correlations that make electrons heavier are left out."], "structure": {"cell": {"a": 4.308, "b": 15.074, "c": 4.257}, "sites": [["Sr", "2a", 0, 0, 0], ["Ga", "4j", 0, 0.4128, 0.5], ["Al", "4i", 0, 0.3082, 0], ["Al", "4j", 0, 0.1872, 0.5]], "relaxed_in": "r²SCAN", "starting_structure": "a calculated one from the Alexandria database"}, "values": {"plasma_frequency_eV": 6.28, "rms_fermi_velocity_1e5_m_per_s": 8.66, "resistivity_times_mean_free_path_1e-16_ohm_m2": 11.9, "lowest_plasma_frequency_eV": 5.3, "highest_plasma_frequency_eV": 6.85, "resistivity_times_mean_free_path_along_best_axis_1e-16_ohm_m2": 10.6, "resistivity_times_mean_free_path_along_worst_axis_1e-16_ohm_m2": 14.5}, "ground_state": {"method": "r²SCAN", "program": "dft", "energy_above_hull_meV_per_atom": 69, "magnetic_order": "none"}, "notes_on_the_results": {"notes": ["The plasma frequency is 6.85 eV along c, 6.57 along a and 5.30 along b, with a root mean square of 6.28. On their own k-mesh, these sums have 0.40 states per eV and atom at the Fermi level.", "The resistivity times λ is 10.6 × 10⁻¹⁶ Ω m² along c, 11.3 along a and 14.5 along b, with a harmonic mean of 11.9."]}, "run_times": {"this_property": ["r²SCAN single point with band energies (7 atoms, 336 k-points, bands at 102 k-points): 12 s on 4 vCPUs (AMD EPYC).", "r²SCAN single point with band energies, 9 runs (7 atoms, 336 k-points): from 6 s (bands at 264 k-points) to 27 s (bands at 2,291 k-points) on 16 vCPUs (AMD EPYC), summing to 1.9 min.", "BoltzTraP2, band interpolation and Boltzmann transport, 4 runs (7 atoms, 4 bands): from 7 s (102 irreducible k-points) to 18 s (1,710 irreducible k-points) on 4 vCPUs (AMD EPYC), summing to 47 s.", "BoltzTraP2, band interpolation and Boltzmann transport (7 atoms, 4 bands, 4,581 irreducible k-points): 2.1 min on 32 vCPUs (AMD EPYC).", "Together these used 1.7 vCPU-hours."]}}